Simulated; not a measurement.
{"formula": "C10H14O3Se", "space_group": "P-1", "property": "orbital make-up of the electronic states", "method": {"name": "r²SCAN+rVV10, with Löwdin's projections of the states", "program": "our DFT code", "known_error": "In our tests on 61 crystals, our DFT code and VASP agreed within 0.05 eV on a centre and 1 point on a share nine times in ten, but another choice of orbitals often changes a share by 10 to 60% of itself, and typically moves a centre by 0.1 eV, or by 0.3 for an early metal's d and 0.7 for a metal's p."}, "notes": ["Our DFT code projects the states on free atoms' orbitals, made orthogonal by Löwdin's method, and our own script averages over energy, so counts and shares are approximate.", "A shell's centre is the mean energy of the middle 80% of its filled states, over all its element's atoms, and its marks are the means around their 10% and 90% points. Its count includes its share of the bonds, so a formally empty shell has one too.", "What a shell has below the lowest energy that is counted, as in the 2s bands of N, O and F, is left out, so its count can be short.", "Energies are from the valence-band top, and states are counted down to −12 eV. A shell may have gaps between its marks, so its centre is a mean and needn't be a level. Weight in a distant band can pull a mark far out, and the centre too.", "The shares of the highest filled and the lowest empty state are means over any states that are degenerate with them. Those within 0.3 eV can differ, since a flatter band nearby can outweigh that state.", "The rest of the states lies in shells that aren't named, such as most elements' outer s, or in no orbital, as between the atoms.", "These states are calculated without spin–orbit coupling, which would split Se 4p.", "The remaining notes are on the crystal's structure and ground state.", "In a crystal of molecules, the gap in r²SCAN+rVV10 was typically 35 to 45% narrower than by G₀W₀ in our tests."], "structure": {"cell": {"a": 6.284, "b": 9.212, "c": 9.309, "alpha": 72.94, "beta": 73.75, "gamma": 81.59}, "sites": [["C", "2i", 0.0141, 0.2186, 0.4368], ["C", "2i", 0.0888, 0.1781, 0.1988], ["C", "2i", 0.1012, 0.53, 0.7009], ["C", "2i", 0.1484, 0.443, 0.2787], ["C", "2i", 0.1563, 0.7669, 0.7708], ["C", "2i", 0.1756, 0.6927, 0.6393], ["C", "2i", 0.273, 0.5763, 0.2614], ["C", "2i", 0.303, 0.8998, 0.7178], ["C", "2i", 0.3047, 0.9708, 0.844], ["C", "2i", 0.4175, 0.1172, 0.7903], ["H", "2i", 0.0303, 0.8434, 0.4412], ["H", "2i", 0.1423, 0.095, 0.131], ["H", "2i", 0.1466, 0.4676, 0.8084], ["H", "2i", 0.1666, 0.4659, 0.6136], ["H", "2i", 0.1966, 0.685, 0.8726], ["H", "2i", 0.2005, 0.6226, 0.3613], ["H", "2i", 0.2609, 0.9881, 0.6197], ["H", "2i", 0.259, 0.6651, 0.1563], ["H", "2i", 0.3393, 0.7017, 0.558], ["H", "2i", 0.3065, 0.2084, 0.7388], ["H", "2i", 0.4484, 0.5429, 0.2559], ["H", "2i", 0.4304, 0.8897, 0.3005], ["H", "2i", 0.4554, 0.1443, 0.8863], ["H", "2i", 0.4766, 0.8605, 0.6745], ["O", "2i", 0.1191, 0.1119, 0.3507], ["O", "2i", 0.1665, 0.3271, 0.4161], ["O", "2i", 0.2226, 0.9128, 0.9805], ["Se", "2i", 0.2819, 0.3544, 0.0948]], "relaxed_in": "r²SCAN+rVV10", "starting_structure": "a measured one from the Crystallography Open Database"}, "values": {"filled_shells": {"C 2p": {"electrons_per_atom": 2.7, "centre_eV": -5.42, "lower_mark_eV": -8.9, "upper_mark_eV": -2.7}, "H 1s": {"electrons_per_atom": 0.7, "centre_eV": -5.5, "lower_mark_eV": -9.2, "upper_mark_eV": -3.2}, "O 2p": {"electrons_per_atom": 4.4, "centre_eV": -4.31, "lower_mark_eV": -8.4, "upper_mark_eV": -1.1}, "Se 4p": {"electrons_per_atom": 4.1, "centre_eV": -1.57, "lower_mark_eV": -5.8, "upper_mark_eV": -0.1}}, "shares_within_0.3_eV_of_the_valence_band_top_percent": {"Se 4p": 87, "C 2p": 5, "O 2p": 4, "H 1s": 2, "the rest": 2}, "shares_within_0.3_eV_of_the_conduction_band_bottom_percent": {"C 2p": 52, "O 2p": 26, "H 1s": 13, "Se 4p": 2, "the rest": 6}, "shares_of_the_highest_filled_state_percent": {"Se 4p": 89, "O 2p": 5, "C 2p": 4, "H 1s": 1, "the rest": 1}, "shares_of_the_lowest_empty_state_percent": {"C 2p": 52, "O 2p": 27, "H 1s": 14, "the rest": 6}}, "ground_state": {"method": "r²SCAN+rVV10", "program": "our DFT code", "energy_above_hull_meV_per_atom": 180, "magnetic_order": "none"}, "run_times": {"this_property": ["Our DFT code, r²SCAN+rVV10 single point with density of states (56 atoms, 36 k-points, 441-point k-mesh for the density of states): 1.7 min on 16 vCPUs (AMD EPYC)."]}}